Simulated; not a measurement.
{"formula": "Sr2SeAt2", "space_group": "P-3m1", "property": "refractive index and optical absorption", "method": {"name": "r²SCAN+rVV10 by independent particles, moved to HSE06's gap, without excitons, local fields, phonons or spin–orbit coupling", "program": "dft", "known_error": "In our tests on 54 crystals with direct gaps over 1.2 eV, it missed the refractive index measured below the gap by 3% on average, while Abbe numbers were about a quarter too high, and absorption near the edge was often only half the measured."}, "notes": ["Local fields would lower the index and the absorption most for light polarised perpendicular to its layers. In our tests on four layered semiconductors, that index less the one within the layers was 0.2 to 0.6 too high, so a large birefringence may be half the real one, and a small one many times too small or of the wrong sign.", "The onsets share the error of HSE06's gap. We have no test against measurement on compounds of Po or At, and in our tests on 56 of Tl, Pb or Bi, HSE06 without spin–orbit coupling missed the measured gap by 0.5 eV on average, and was usually too wide.", "The remaining notes are on the crystal's structure and ground state.", "Nearly all the compounds of At from which the hull is built are copies of like elements' compounds, so a missing competing phase is likelier than usual.", "Spin–orbit coupling, left out unless a result names it, is strong in At. In our r²SCAN tests it raised four astatides' formation energies by 0.2 eV per At atom, lowered KAtF₄'s by as much, and narrowed the astatides' gaps by up to 0.9 eV.", "The gap in r²SCAN+rVV10 is typically 20 to 30% too narrow, by our tests.", "With spin–orbit coupling a gap in r²SCAN+rVV10 is usually too narrow, so it needn't be nearer the real one than the gap without."], "caution": "Some of these results are doubtful; see the notes after them.", "structure": {"cell": {"a": 4.58, "c": 11.039}, "sites": [["Sr", "2d", "1/3", "2/3", 0.1585], ["Se", "1a", 0, 0, 0], ["At", "2d", "1/3", "2/3", 0.6571]], "relaxed_in": "r²SCAN+rVV10", "starting_structure": "a guess, made by putting other elements into another crystal's structure, with its cell estimated from like compounds, by learned potentials and a fit to DFT's volumes"}, "values": {"refractive_index_at_long_wavelengths": 2.11, "electronic_permittivity": 4.43, "refractive_index_at_589_nm": 2.2, "refractive_index_at_589_nm_by_polarisation": {"across c": 2.2, "along c": 2.21}, "birefringence_at_long_wavelengths": 0.01, "birefringence_at_589_nm": 0.012, "abbe_number": 15, "onset_of_direct_absorption_at_1_per_μm_eV": 3.74, "onset_above_band_gap_eV": 0.33, "onset_of_direct_absorption_at_10_per_μm_eV": 3.98, "direct_absorption_at_589_nm_per_μm": 0, "efficiency_of_an_ideal_solar_cell_0.5_μm_thick_by_direct_absorption_percent": 0.4}, "ground_state": {"method": "r²SCAN+rVV10", "program": "dft", "energy_above_hull_meV_per_atom": 20, "magnetic_order": "none"}, "notes_on_the_results": {"notes": ["Every transition is moved up by 0.29 eV, which makes the least direct gap 3.71 eV, as in HSE06. The band gap in HSE06 is 3.41 eV, and without phonons nothing is absorbed between the two.", "The transition across r²SCAN+rVV10's least direct gap, at Γ, is allowed: its Kane energy 2|p|²/m is 10.35 eV, as a mean over polarisations (10 across c and 11 along c). That is summed over the 3 transitions within about 0.03 eV of the lowest.", "The polarisations' onsets lie close together: their spread, from where one reaches 1 per μm to where all do, is 0.03 eV.", "Up to 11 eV, the mean ε₂, smoothed by 0.1 eV, has a peak of 6.8 at 6.5 eV.", "Spin–orbit coupling, which is left out, narrows the least direct gap by 0.86 eV, and may move the onsets by as much. A solar cell's efficiency could be far from this one."]}, "run_times": {"this_property": ["HSE06 single point with band energies (5 atoms, 50 k-points, bands at 3 k-points): 22 s on 16 vCPUs (Intel Xeon).", "r²SCAN+rVV10 single point with independent-particle optics, 2 runs (5 atoms, 72 k-points): 21 s (1 k-point for the optics, 24 empty bands) and 4.5 min (45 empty bands, k·p interpolation between the k-points) on 4 vCPUs (Intel Xeon).", "Together these used 25 vCPU-minutes."]}}